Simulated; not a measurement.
{"formula": "BaCoCm2O5", "space_group": "Immm", "property": "relaxed structure and formation energy", "method": {"name": "r²SCAN+U (U = 2.3 eV on Co)", "program": "dft", "known_error": "On oxides and halides with a U in our tests, it missed measured formation enthalpies by 0.03 eV per atom and volumes by 1% on average."}, "notes": ["DFT took every step of the relaxation. No distortion of lower symmetry was looked for, except any that an order of spins or orbitals brings, so the crystal may be unstable against one.", "The values with spin–orbit coupling rest on a further run, with no atom moved and the spins started along c. All the others leave it out. With Pa to Cm we haven't tested the coupling's effect on the formation energy against measurement, and it can differ much between functionals and between programs.", "The hull is built from a list of measured and predicted phases of these elements, in the same method. Most of those were relaxed by a learned potential and then loosely by DFT, which in a few left the potential's cell as it was.", "The energies of the metals with a U, and of O₂, F₂ and Cl₂, each have a shift that is fitted to measured formation enthalpies.", "The density takes Cm's mass number as 247.", "A label such as O1 counts that element's sites, in the structure's order.", "Our list of phases has no other structure of this formula, so none was compared.", "Nearly all the compounds of Cm from which the hull is built are copies of like elements' compounds, so a missing competing phase is likelier than usual.", "Curium has no stable isotope, so this crystal is radioactive.", "Its gap is called direct or indirect in the zone of the magnetic cell, which is twice as large as the crystal's primitive cell and folds its bands.", "In our tests on oxides, the gap in r²SCAN with a U missed measured ones by 0.5 eV on average, and was about as often too wide as too narrow.", "r²SCAN+U can choose the wrong magnetic order, or give one to a crystal that really has none."], "caution": "Some of these results are doubtful; see the notes after them.", "values": {"formation_energy_eV_per_atom": -2.952, "energy_above_hull_meV_per_atom": 0, "band_gap_eV": 2.22, "gap_is_direct": false, "least_direct_gap_eV": 2.24, "density_g_per_cm3": 9.66, "volume_Å3_per_atom": 14.71, "magnetic_order": "antiferromagnetic", "kind_of_order_is_decided_in_this_method": true, "net_moment_μB_per_formula_unit": 0.0, "formation_energy_with_spin_orbit_eV_per_atom": -2.94, "band_gap_with_spin_orbit_eV": 2.13, "dimensions_of_bonding": 3, "is_polar": false, "nearest_neighbours_Å": {"Co–O": 1.9, "Cm–O": 2.33, "Ba–O": 2.95}, "neighbours": {"Ba": "10 O (2 at 2.95 and 8 at 2.99 Å)", "Co": "6 O (2 at 1.90 and 4 at 2.24 Å, the nearest two 180° apart) [CoO₆ octahedron, uneven bonds, angles 79 to 101°]", "Cm": "7 O (2 at 2.33, 1 at 2.40 and 4 at 2.48 Å)", "O1": "2 Co at 1.90 Å (180° apart), 2 Cm at 2.40 Å and 2 Ba at 2.95 Å", "O2": "1 Co at 2.24 Å, 3 Cm (1 at 2.33 and 2 at 2.48 Å) and 2 Ba at 2.99 Å"}, "shortest_distances_of_other_pairs_Å": {"Co–Cm": 3.07, "Ba–Co": 3.51, "Cm–Cm": 3.68, "Ba–Ba": 3.81, "Co–Co": 3.81, "Ba–Cm": 3.81}, "lowest_mixture_of_other_formulas": [{"formula": "Ba5Co4Cm8O21", "space_group": "I4/m", "share_of_atoms": 0.844, "formation_energy_eV_per_atom": -2.949, "structure_is_by_analogy": true}, {"formula": "Cm2O3", "space_group": "Ia-3", "share_of_atoms": 0.111, "formation_energy_eV_per_atom": -3.588, "structure_is_by_analogy": true}, {"formula": "CoO", "space_group": "P6_3mc", "share_of_atoms": 0.044, "formation_energy_eV_per_atom": -1.233, "structure_is_from": "the Materials Project"}], "energy_above_that_mixture_meV_per_atom": -8}, "structure": {"cell": {"a": 3.808, "b": 5.908, "c": 11.769}, "sites": [["Ba", "2a", 0, 0, 0], ["Co", "2c", 0.5, 0.5, 0], ["Cm", "4j", 0.5, 0, 0.2958], ["O", "2d", 0.5, 0, 0.5], ["O", "8l", 0, 0.2421, 0.3536]], "relaxed_in": "r²SCAN+U (U = 2.3 eV on Co)", "before_relaxation": {"source": "a guess, made by putting other elements into another crystal's structure, with its cell estimated from like compounds, by learned potentials and a fit to DFT's volumes", "space_group": "Immm", "cell": {"a": 3.784, "b": 5.897, "c": 11.719}, "sites": [["Ba", "2a", 0, 0, 0], ["Co", "2c", 0.5, 0.5, 0], ["Cm", "4j", 0.5, 0, 0.297], ["O", "2d", 0.5, 0, 0.5], ["O", "8l", 0, 0.2427, 0.3517]]}}, "notes_on_the_results": {"notes": ["Through its 10 O, Ba shares faces with 2 Ba, 4 Co and 4 Cm, edges with 4 Cm, and corners with 2 Ba and 8 Cm. Through its 6 O, Co shares faces with 4 Ba and 4 Cm, and corners with 2 Co (Co–O–Co 180°) and 4 Cm. Through its 7 O, Cm shares faces with 2 Ba and 2 Co, edges with 2 Ba and 6 Cm, and corners with 4 Ba, 2 Co and 1 Cm.", "The formation energy is relative to bcc Ba, Co's fitted energy, antiferromagnetic distorted double hcp Cm and O₂'s fitted energy.", "The CoO in the mixture lies 4 meV per atom below its usual form, which is in space group Fm-3m (COD 1533087).", "The relaxed crystal is itself among the listed phases, one built by analogy with a form of BaSm₂CoO₅.", "Occupations of the d shells' natural orbitals, out of 1 for each spin, with U = 2.3 eV on Co: Co, majority 1.00 × 2, 0.99 × 2, 0.98 and minority 0.98, 0.97, 0.18, 0.10, 0.08.", "The electrons with a U may settle in several states, and this is the lowest that a search found in this cell."]}, "run_times": {"relaxation_and_ground_state": ["r²SCAN+U single point, 19 runs (spin-polarised): from 9 s (9 atoms, 48 k-points, light settings) to 1.9 min (18 atoms, 32 k-points, light settings) on 4 vCPUs, summing to 11 min.", "r²SCAN+U single point, 2 runs (18 atoms, spin-polarised): 10 s (32 k-points, light settings) and 59 s (162 k-points) on 16 vCPUs (Intel Xeon).", "r²SCAN+U search for the lowest filling of the orbitals, 2 runs (spin-polarised, light settings): 22 s (18 atoms, 15 k-points) and 2.1 min (9 atoms, 32 k-points) on 4 vCPUs (Intel Xeon).", "r²SCAN+U relaxation (9 atoms, 64 k-points, spin-polarised, 8 steps): 2.8 min on 4 vCPUs (Intel Xeon).", "r²SCAN+U relaxation (18 atoms, 162 k-points, spin-polarised, 6 steps): 6.5 min on 16 vCPUs (Intel Xeon).", "r²SCAN+U single point with band energies, 3 runs (18 atoms, 162 k-points, spin-polarised): from 51 s (bands at 15 k-points) to 65 s (bands at 39 k-points) on 16 vCPUs (Intel Xeon), summing to 3.0 min.", "r²SCAN+U single point with band energies (18 atoms, 30 k-points, bands at 11 k-points, spin-polarised): 18 s on 4 vCPUs (AMD EPYC).", "r²SCAN+U+SOC single point with band energies (18 atoms, 30 k-points, bands at 11 k-points): 2.4 min on 16 vCPUs (Intel Xeon).", "Together these used 4.6 vCPU-hours."]}}